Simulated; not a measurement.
{"formula": "Y2ZrIr4Ga3", "space_group": "P-4m2", "property": "Mössbauer parameters", "of": {"nucleus": "193Ir"}, "method": {"name": "r²SCAN", "program": "dft", "known_error": "These runs use's own PAW data, which differ from the ground state's."}, "notes": ["Spin–orbit coupling is left out, which can move the gradients at and beside Ir. In our tests it moved some heavy elements' by next to nothing, and Bi's in Bi₂Se₃ by over half."], "structure": {"cell": {"a": 4.154, "c": 10.898}, "sites": [["Y", "2g", 0, 0.5, 0.2806], ["Zr", "1a", 0, 0, 0], ["Ir", "1c", 0.5, 0.5, 0.5], ["Ir", "1d", 0, 0, 0.5], ["Ir", "2g", 0, 0.5, 0.8509], ["Ga", "1b", 0.5, 0.5, 0], ["Ga", "2g", 0, 0.5, 0.6232]], "relaxed_in": "r²SCAN", "starting_structure": "a calculated one from the Alexandria database"}, "values": {"sites": {"Ir1": {"isomer_shift_mm_per_s": 0.02, "quadrupole_splitting_mm_per_s": 4.74, "Vzz_1e21_V_per_m2": 30.8, "asymmetry": 0, "Vzz_axis": "along c"}, "Ir2": {"isomer_shift_mm_per_s": 0.01, "quadrupole_splitting_mm_per_s": 4.19, "Vzz_1e21_V_per_m2": 27.2, "asymmetry": 0, "Vzz_axis": "along c"}, "Ir3": {"isomer_shift_mm_per_s": 1.57, "quadrupole_splitting_mm_per_s": -5.68, "Vzz_1e21_V_per_m2": -34.2, "asymmetry": 0.69, "Vzz_axis": "along c (towards a neighbouring Ga)"}}, "mean_isomer_shift_mm_per_s": 0.79}, "ground_state": {"method": "r²SCAN", "program": "dft", "energy_above_hull_meV_per_atom": 65, "magnetic_order": "none"}, "notes_on_the_results": {"notes": ["The parameters are for atoms at rest. Velocities are for the γ ray of 73 keV. The splitting has the sign of eQVzz, for the ground level's tabulated quadrupole moment Q of +751 mb (Stone, IAEA, INDC(NDS)-0833, 2021). A site's number counts its element's sites in the structure's order.", "By Löwdin's projections in the DFT code, Ir1's d orbitals hold 8.11 electrons, and dxy + dx²−y² − (dxz + dyz)/2 − dz² is −0.12, with z along the axis of Vzz; Ir2's d orbitals hold 8.10 electrons, and dxy + dx²−y² − (dxz + dyz)/2 − dz² is −0.13, with z along the axis of Vzz; Ir3's d orbitals hold 8.13 electrons, and dxy + dx²−y² − (dxz + dyz)/2 − dz² is +0.11, with z along the axis of Vzz. These counts move charge from anions to cations, so they compare only between sites with like neighbours, and to about 0.03 electron. A positive imbalance makes Vzz more positive, but uneven p orbitals, which aren't counted, often outweigh it.", "The isomer shift is against Ir metal, from the density at the nucleus by a straight line that is fitted to the measured shifts of 7 sites. So few sites make the known error itself unsure, and five of them are complex ions, which we calculated in salts of our own choice."]}, "run_times": {"this_property": ["r²SCAN single point with electric field gradients (10 atoms, 2,000 k-points): 98 s on 4 vCPUs (Intel Xeon).", "r²SCAN single point with electric field gradients on a coarser k-mesh as a check (10 atoms, 968 k-points): 78 s on 4 vCPUs (Intel Xeon).", "r²SCAN single point (10 atoms, 432 k-points): 74 s on 4 vCPUs (Intel Xeon).", "Together these used 17 vCPU-minutes."]}}